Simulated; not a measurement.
{"formula": "ScAlCO", "space_group": "P6_3mc", "property": "point defect", "of": {"defect": "Sc on Al's site"}, "method": {"name": "r²SCAN supercell at one k-point, searched from several starting structures in PBEsol, relaxed in VASP, given its energies by single points in our DFT code, corrected for its size, and set against HSE06's band edges", "program": "VASP 6.6.1 for the supercells' structures, with our DFT code for their energies, our DFT code for the band edges and the permittivity, and pydefect 0.10.1 for the correction", "known_error": "This sort of defect wasn't checked systematically, but donors' levels deeper than 0.1 eV were 0.4 eV from measured ones on average, and anion vacancies' 0.6 eV; formation energies were 0.5 eV off for Schottky and Frenkel pairs, nearly all in halides, and a like calculation of neutral oxygen vacancies was 0.8 eV off. All those tests but the oxygen vacancies' had VASP's energies for the supercells, and not our DFT code's. The cells weren't relaxed again in our DFT code, which would usually change the energies only slightly."}, "notes": ["Charges from +2 to −2 were calculated, in a supercell of 72 atoms whose images lie 9.7 Å apart. There, at one mean-value k-point, away from Γ, VASP relaxed 15 defect structures with PBEsol, and then, with r²SCAN, the best at each charge that the defect held. A relaxation stops, often at its first step in the second functional, once it is predicted to gain under 4 meV more in the first or 8 meV in the second, and that gain is counted. One that runs out of steps may have up to 50 meV left. The size correction (after Kumagai and Oba) uses a static permittivity of 13 to 22 by axis.", "Where Sc has a partly filled d or f shell, its levels are less sure, since r²SCAN misplaces such a shell.", "O₂ is taken as no richer than at 1000 K and 1 bar, and all else is at 0 K.", "An electron that might trap itself beside it wasn't sought. Only the nearest neighbours are listed, so longer bonds may be left out.", "The remaining notes are on the crystal's structure and ground state.", "The gap in r²SCAN is typically 20 to 30% too narrow, by our tests."], "structure": {"cell": {"a": 3.245, "c": 10.177}, "sites": [["Sc", "2b", "1/3", "2/3", 0], ["Al", "2a", 0, 0, 0.2167], ["C", "2b", "1/3", "2/3", 0.6381], ["O", "2a", 0, 0, 0.3932]], "relaxed_in": "r²SCAN", "starting_structure": "a calculated one from the Materials Project"}, "values": {"host_band_gap_eV": 2.17, "stable_charges": [0], "transition_levels": [], "formation_energy_with_fermi_level_at_valence_band_top_eV": {"0": 0.99}, "formation_energy_with_fermi_level_in_mid_gap_eV": 0.99, "growth_for_these_energies": {"favours_the_defect": "most", "chemical_potentials_from_elements_at_0_K_eV": {"Sc": -1.13, "Al": -0.26}, "in_equilibrium_with": ["solid Sc₂CO from our own calculations"]}, "opposite_growth": {"chemical_potentials_from_elements_at_0_K_eV": {"Sc": -1.67, "Al": -0.08}, "in_equilibrium_with": ["solid ScAl₃C₃ from the Materials Project", "solid Al₂O₃ from the Materials Project"], "adds_to_formation_energy_eV": 0.72}}, "ground_state": {"method": "r²SCAN", "program": "our DFT code", "energy_above_hull_meV_per_atom": 0, "magnetic_order": "none"}, "notes_on_the_results": {"notes": ["Aligned by the mean electrostatic potential, HSE06's valence-band top lies 0.36 eV below r²SCAN's, and its conduction-band bottom 0.29 eV above r²SCAN's, whose gap is 1.52 eV with the supercell's settings. Unless it is said below, a deep level stays put while those edges move, so its depth changes by that edge's shift.", "The formation energies and levels are from single points in our DFT code with r²SCAN, at the same k-point, on the structures that VASP relaxed: the perfect cell's and the defect's at a charge of 0. The elements' energies are our DFT code's too, as the chemical potentials are. The structures, the spins and the orbitals that decide which states count are VASP's. So are r²SCAN's own gap and band edges above.", "The defect is neutral at every Fermi level, with no level in the gap.", "At a charge of 0, it has 1 O at 1.96 Å and 3 C at 2.16 Å, where Al had 1 O at 1.80 Å and 3 C at 2.04 Å."]}, "run_times": {"this_property": ["Our DFT code, r²SCAN single point, 3 runs: from 4 s (8 atoms, 147 k-points) to 25 s (72 atoms, 1 k-point) on 4 vCPUs (Intel Xeon), summing to 47 s.", "Our DFT code, HSE06 single point with band energies (8 atoms, 147 k-points, bands at 2 k-points): 23 s on 16 vCPUs (AMD EPYC).", "Our DFT code, r²SCAN single point with band energies (8 atoms, 243 k-points, bands at 4 k-points): 5 s on 4 vCPUs (AMD EPYC).", "Our DFT code, r²SCAN DFPT Γ-point phonons, permittivity and Born charges with their ground state (8 atoms, 243 k-points, 576-point k-mesh for the density and further k-points of its own for the field's response): 21 s on 16 vCPUs (AMD EPYC).", "pydefect, finite-size charge corrections, 13 runs: 2 to 3 s each on 4 vCPUs (AMD EPYC), summing to 32 s.", "Its runs, timed or not, include those on the perfect crystal, and any on an element, but not those behind its hull of competing phases."]}}